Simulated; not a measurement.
{"material": "amorphous SiO₂/largely crystalline HfO₂ with an oxide layer of 75% Gd and 25% Sr", "family": "dipole layers between amorphous silica and largely crystalline hafnia", "design": {"dopant": "Sr", "codopant": "Gd", "share": 75}, "added_cations_1e14_per_cm2": {"Gd": 5.44, "Sr": 1.81}, "method": "Learned potentials made this structure. NEP89 quenched the two films, and PET-MAD relaxed them, and then, with every mass set to 25 u, melted the middle of the stack at 5000 K, held it at 3200 K for 4.5 ps, cooled it to 1400 K in 9 ps and then to 100 K, and relaxed it. r²SCAN in VASP at 420 eV (PAW, Γ point, dipole correction) then relaxed it for up to 12 steps, towards 0.12 eV/Å. Atoms tagged 0 stayed where the potentials put them, and those tagged 2 moved as one body. A threshold shift is the vacuum step of a blank, which is the same stack with a layer of HfO₂, less this stack's. The learned potential is poor for open 4f shells, so it melted Y in place of Gd, and only the DFT relaxation tells the two apart. There Gd is trivalent, with its 4f electrons held in the core, so their levels are left out of the gap. Our DFT code has no PAW file of Eu, Gd or Yb with 4f in the core, so VASP calculated these cells. The undoped ones are our DFT code's.", "check_against_measurements": "This method missed its check: for six elements, differences between mean shifts were 0.32 V off, where 0.25 was allowed and predicting no change gives 0.44. That supports a large change's direction, and not its size. The other quantities are unchecked. Measured with Gd alone, in other stacks: about −0.35 V from a cap of unknown dose, though +0.11 V without the gate's silicon overlayer (Caraveo-Frescas et al., Applied Physics Letters, 2012). Measured with Sr alone, in other stacks: the most negative of five caps of unknown dose (Kirsch et al., Applied Physics Letters, 2008), whose shifts were 0.25 to 0.6 V in size (Sivasubramani et al., VLSI Symposium 2007).", "limits": "There is no silicon channel, gate metal or fixed charge, and the layer was put at the interface by hand. The potentials have no explicit long-range electrostatics. PET-MAD's energies favour large dipoles more than r²SCAN's do, so it probably exaggerates differences between layers. The slab's free faces can set its gap. The melt's height is fixed by an assumed volume for each oxide, which the added thickness mostly repeats.", "note": "This is one small glass. Its step scatters from glass to glass by 0.6 to 1.2 V, depending on the layer, so only the mean of many is a prediction. A state's shares are of its weight inside VASP's PAW spheres, and another division would give other shares.", "zero_of_the_shifts": "The blank only adds HfO₂ to HfO₂, which should shift nothing, yet its vacuum step lies 0.26 ± 0.05 V from that of the stack with no layer, for an unknown cause. So the zero of these shifts is unsure by about that much, and those from the blank were mostly more negative than the measured ones.", "threshold_shift_of_all_cells_V": {"mean": -0.618, "standard_error": 0.074, "cells": 128, "mean_from_the_stack_with_no_layer": -0.353}, "r2SCAN": {"vacuum_step_hafnia_less_silica_eV": -1.422, "slab_gap_eV": 3.916, "highest_filled_state_shares": {"O": 0.96, "Si": 0.0, "Hf": 0.02, "Gd": 0.01, "Sr": 0.0}, "lowest_empty_state_shares": {"O": 0.13, "Si": 0.0, "Hf": 0.87, "Gd": 0.0, "Sr": 0.0}, "threshold_shift_V": 0.146, "largest_force_left_eV_per_angstrom": 0.083, "dopants": {"Gd": {"effective_coordination_number": 5.5, "oxygen_bond_angstrom": 2.285, "share_of_its_oxygens_on_Si": 0.5, "share_of_its_oxygens_on_Hf": 0.54}, "Sr": {"effective_coordination_number": 4.49, "oxygen_bond_angstrom": 2.509, "share_of_its_oxygens_on_Si": 0.78, "share_of_its_oxygens_on_Hf": 0.11}}, "Si_O_Si_bridges": 39, "oxygens_on_one_Si": 18, "O_O_bonds": 0}, "structure_from_the_learned_potentials": {"cell_angstrom": [10.5, 10.5, 29.0], "elements": "O O O O O O Si O Si Si Si O O O O O Si Si Si O O O O O O Si Si Si O O O Si O O O O Si O O O O Si O O O O Si Si O O Si Si O O Si O O O O O Si Si Si Si O O O Si O O O Si O O Hf O O Hf Hf Hf O O O Hf O O O O Hf O O O Hf O O Hf O O O O Hf O Hf O O Hf O O O O O O Hf Hf Hf O Hf Hf O O O Hf Hf O Hf O O O Hf O Hf O O O O O O O O Hf Hf O O Hf O O O O O Gd Gd Gd Gd O O O O Gd Gd Sr Sr O O", "tags": "0100011001001011101011011001110111101000011011110111000011000001101010102222111211211221221221212221112212222111221111111222111212112121212222111111111111111111111", "positions_angstrom": [[2.609, 7.785, 8.083], [3.37, 3.067, 15.529], [5.663, 5.964, 8.3], [4.306, 8.141, 6.135], [8.296, 1.01, 5.972], [9.174, 8.098, 14.201], [7.251, 6.339, 11.001], [8.242, 5.737, 7.295], [5.286, 4.387, 8.234], [1.995, 10.456, 16.946], [10.488, 8.053, 6.249], [6.395, 3.799, 7.225], [3.112, 5.664, 10.871], [2.153, 3.563, 5.515], [5.109, 3.682, 9.685], [1.095, 9.78, 9.403], [1.512, 5.781, 10.924], [8.825, 5.439, 5.809], [1.237, 8.198, 8.927], [3.838, 4.085, 7.572], [4.502, 1.118, 9.81], [3.64, 9.69, 13.208], [0.274, 1.742, 5.805], [8.301, 6.918, 12.099], [2.785, 10.436, 15.524], [6.728, 1.001, 6.302], [0.624, 3.317, 6.049], [5.759, 8.99, 16.761], [7.839, 6.784, 9.551], [3.84, 2.819, 11.746], [6.477, 1.127, 7.93], [5.666, 0.302, 9.06], [0.763, 4.636, 10.012], [6.662, 10.203, 10.174], [4.21, 6.668, 13.351], [6.797, 8.0, 7.319], [1.045, 3.298, 9.161], [1.538, 8.068, 5.731], [9.853, 0.628, 8.0], [2.889, 5.972, 6.06], [6.051, 10.086, 5.878], [3.108, 9.084, 14.588], [0.284, 1.994, 9.832], [4.785, 4.361, 5.155], [4.576, 8.488, 15.43], [2.578, 2.805, 9.33], [3.93, 2.597, 10.172], [10.395, 0.44, 9.494], [9.567, 6.902, 5.511], [7.122, 4.746, 11.323], [7.82, 0.048, 11.306], [7.895, 8.013, 13.223], [9.976, 4.324, 5.479], [4.895, 9.647, 8.2], [7.15, 6.618, 8.112], [6.222, 2.207, 5.318], [0.388, 10.164, 16.818], [1.245, 7.319, 10.272], [7.487, 4.775, 5.046], [0.604, 3.731, 7.604], [3.409, 4.463, 6.038], [5.507, 8.925, 6.881], [6.265, 3.812, 5.604], [5.123, 7.036, 14.605], [5.586, 10.07, 18.068], [0.049, 7.833, 7.901], [5.752, 6.859, 11.153], [2.859, 7.511, 6.5], [6.595, 7.499, 14.056], [9.984, 9.557, 5.9], [7.629, 9.42, 12.462], [9.77, 0.587, 6.393], [8.887, 3.738, 21.94], [1.894, 8.989, 21.947], [7.137, 10.403, 22.425], [3.637, 1.343, 23.954], [3.772, 7.641, 20.177], [3.643, 6.348, 18.694], [1.992, 3.478, 19.938], [5.389, 2.49, 23.528], [3.614, 2.45, 19.917], [7.181, 4.544, 20.146], [3.642, 9.034, 23.905], [1.767, 3.266, 16.579], [0.929, 5.804, 12.395], [1.89, 6.267, 22.137], [7.14, 6.594, 23.949], [6.974, 7.728, 19.856], [7.139, 5.153, 22.424], [1.89, 3.739, 21.943], [10.456, 7.209, 16.382], [5.392, 3.736, 21.941], [3.638, 10.402, 22.429], [1.716, 7.095, 18.851], [8.889, 8.987, 21.943], [5.347, 8.999, 19.804], [0.14, 6.594, 23.952], [5.387, 1.016, 22.14], [7.139, 1.344, 23.95], [4.984, 7.757, 17.954], [0.223, 6.103, 17.936], [7.397, 5.024, 16.357], [8.888, 2.491, 23.525], [3.64, 3.785, 23.899], [8.592, 10.196, 18.072], [1.891, 7.738, 23.529], [1.889, 1.017, 22.139], [0.138, 1.345, 23.952], [3.641, 6.592, 23.95], [8.464, 2.104, 18.707], [6.446, 10.302, 15.907], [0.563, 4.812, 16.057], [0.139, 10.404, 22.428], [3.639, 5.153, 22.423], [8.605, 8.952, 19.806], [5.162, 5.022, 18.284], [5.239, 3.587, 19.717], [2.105, 8.929, 19.831], [3.607, 4.984, 20.293], [3.63, 10.146, 20.357], [7.11, 8.04, 16.767], [5.39, 7.739, 23.525], [1.889, 2.49, 23.527], [0.138, 9.035, 23.903], [6.981, 1.095, 17.466], [5.727, 2.493, 18.086], [7.527, 2.355, 15.954], [8.889, 1.014, 22.137], [10.215, 1.063, 18.278], [5.387, 8.988, 21.94], [8.949, 3.837, 16.071], [7.071, 10.233, 20.342], [5.39, 6.265, 22.135], [0.197, 4.917, 20.279], [7.136, 9.036, 23.9], [10.336, 2.376, 16.698], [7.139, 3.787, 23.901], [9.277, 7.424, 18.65], [0.136, 3.786, 23.898], [0.139, 5.154, 22.425], [8.89, 7.739, 23.528], [8.89, 6.266, 22.138], [0.159, 9.921, 19.979], [9.057, 3.701, 19.822], [5.809, 3.644, 13.755], [0.303, 2.361, 19.739], [4.959, 5.964, 15.756], [7.608, 1.477, 11.972], [9.211, 4.729, 18.093], [0.34, 6.437, 14.312], [4.808, 4.932, 12.047], [5.533, 3.924, 16.017], [9.127, 8.822, 16.292], [1.944, 1.445, 17.652], [9.277, 10.425, 10.543], [2.616, 9.423, 17.974], [2.132, 4.531, 18.137], [7.765, 3.409, 12.869], [7.105, 6.275, 18.113], [4.363, 1.504, 13.74], [3.786, 8.113, 11.354], [1.955, 8.006, 14.591], [9.205, 4.317, 14.194]]}, "structure_after_r2SCAN": {"cell_angstrom": [10.5, 10.5, 29.0], "elements": "O O O O O O Si O Si Si Si O O O O O Si Si Si O O O O O O Si Si Si O O O Si O O O O Si O O O O Si O O O O Si Si O O Si Si O O Si O O O O O Si Si Si Si O O O Si O O O Si O O Hf O O Hf Hf Hf O O O Hf O O O O Hf O O O Hf O O Hf O O O O Hf O Hf O O Hf O O O O O O Hf Hf Hf O Hf Hf O O O Hf Hf O Hf O O O Hf O Hf O O O O O O O O Hf Hf O O Hf O O O O O Gd Gd Gd Gd O O O O Gd Gd Sr Sr O O", "tags": "0100011001001011101011011001110111101000011011110111000011000001101010102222111211211221221221212221112212222111221111111222111212112121212222111111111111111111111", "positions_angstrom": [[2.609, 7.785, 8.083], [3.461, 3.297, 15.48], [5.663, 5.964, 8.3], [4.306, 8.141, 6.135], [8.296, 1.01, 5.972], [9.265, 8.231, 14.164], [7.302, 6.442, 10.999], [8.242, 5.737, 7.295], [5.286, 4.387, 8.234], [2.181, 10.74, 16.923], [10.488, 8.053, 6.249], [6.395, 3.799, 7.225], [3.187, 5.758, 10.81], [2.153, 3.563, 5.515], [5.145, 3.683, 9.683], [1.104, 9.802, 9.393], [1.585, 5.826, 10.899], [8.825, 5.439, 5.809], [1.238, 8.216, 8.922], [3.838, 4.085, 7.572], [4.525, 1.124, 9.833], [3.785, 9.866, 13.165], [0.274, 1.742, 5.805], [8.365, 7.043, 12.073], [2.949, 10.661, 15.488], [6.728, 1.001, 6.302], [0.624, 3.317, 6.049], [5.896, 9.244, 16.734], [7.873, 6.819, 9.529], [3.889, 2.878, 11.763], [6.477, 1.127, 7.93], [5.675, 0.303, 9.062], [0.839, 4.67, 10.0], [6.69, 10.217, 10.168], [4.276, 6.808, 13.364], [6.797, 8.0, 7.319], [1.084, 3.318, 9.155], [1.538, 8.068, 5.731], [9.853, 0.628, 8.0], [2.889, 5.972, 6.06], [6.051, 10.086, 5.878], [3.247, 9.295, 14.557], [0.313, 2.018, 9.819], [4.785, 4.361, 5.155], [4.692, 8.686, 15.388], [2.612, 2.811, 9.348], [3.967, 2.613, 10.194], [10.412, 0.468, 9.489], [9.567, 6.902, 5.511], [7.162, 4.855, 11.338], [7.833, 0.121, 11.293], [7.962, 8.12, 13.215], [9.976, 4.324, 5.479], [4.895, 9.647, 8.2], [7.15, 6.618, 8.112], [6.222, 2.207, 5.318], [0.573, 10.455, 16.805], [1.25, 7.353, 10.274], [7.487, 4.775, 5.046], [0.604, 3.731, 7.604], [3.409, 4.463, 6.038], [5.507, 8.925, 6.881], [6.265, 3.812, 5.604], [5.193, 7.2, 14.613], [5.784, 10.317, 18.066], [0.049, 7.833, 7.901], [5.811, 6.988, 11.153], [2.859, 7.511, 6.5], [6.685, 7.584, 14.065], [9.984, 9.557, 5.9], [7.654, 9.531, 12.485], [9.77, 0.587, 6.393], [9.055, 4.01, 21.89], [2.062, 9.261, 21.897], [7.306, 10.675, 22.375], [3.806, 1.615, 23.904], [3.944, 7.903, 20.113], [3.806, 6.611, 18.631], [2.164, 3.77, 19.892], [5.557, 2.762, 23.478], [3.778, 2.745, 19.887], [7.348, 4.809, 20.126], [3.811, 9.306, 23.855], [1.889, 3.528, 16.542], [1.056, 5.824, 12.394], [2.059, 6.539, 22.087], [7.308, 6.866, 23.9], [7.144, 8.026, 19.821], [7.307, 5.425, 22.374], [2.058, 4.011, 21.893], [10.635, 7.471, 16.391], [5.56, 4.008, 21.891], [3.807, 10.674, 22.379], [1.894, 7.373, 18.79], [9.057, 9.259, 21.894], [5.51, 9.259, 19.776], [0.309, 6.866, 23.902], [5.556, 1.288, 22.09], [7.308, 1.616, 23.9], [5.138, 8.028, 17.904], [0.379, 6.364, 17.94], [7.534, 5.255, 16.29], [9.056, 2.763, 23.475], [3.809, 4.057, 23.849], [8.756, 10.472, 18.042], [2.06, 8.01, 23.48], [2.058, 1.289, 22.089], [0.307, 1.617, 23.902], [3.809, 6.864, 23.9], [8.639, 2.373, 18.685], [6.476, 10.6, 15.871], [0.665, 5.061, 16.056], [0.308, 10.676, 22.378], [3.808, 5.425, 22.374], [8.771, 9.234, 19.769], [5.326, 5.281, 18.28], [5.402, 3.868, 19.708], [2.281, 9.181, 19.796], [3.761, 5.268, 20.255], [3.799, 10.399, 20.326], [7.271, 8.328, 16.72], [5.558, 8.011, 23.476], [2.058, 2.762, 23.478], [0.307, 9.307, 23.853], [7.14, 1.337, 17.474], [5.924, 2.745, 18.12], [7.692, 2.566, 15.957], [9.057, 1.286, 22.087], [10.384, 1.329, 18.271], [5.556, 9.26, 21.891], [9.089, 4.066, 16.061], [7.245, 10.514, 20.307], [5.558, 6.537, 22.085], [0.357, 5.202, 20.227], [7.305, 9.308, 23.85], [10.483, 2.623, 16.687], [7.308, 4.059, 23.852], [9.472, 7.692, 18.667], [0.305, 4.058, 23.849], [0.307, 5.426, 22.375], [9.058, 8.011, 23.478], [9.058, 6.538, 22.088], [0.329, 10.208, 19.947], [9.221, 3.971, 19.781], [5.912, 3.783, 13.77], [0.476, 2.663, 19.685], [5.001, 6.163, 15.799], [7.607, 1.567, 11.917], [9.339, 5.012, 18.069], [0.472, 6.621, 14.28], [4.861, 5.027, 12.053], [5.654, 4.106, 16.029], [9.316, 9.09, 16.228], [2.127, 1.737, 17.61], [9.299, 10.479, 10.555], [2.799, 9.715, 17.963], [2.294, 4.804, 18.087], [7.875, 3.502, 12.872], [7.287, 6.522, 18.082], [4.513, 1.64, 13.767], [3.823, 8.227, 11.345], [2.07, 8.24, 14.545], [9.339, 4.468, 14.184]]}, "run_times": ["melt and quench of 2 cells with the learned potential PET-MAD, 64 runs (163 atoms): 2,127 to 6,183 s each on 4 vCPUs (AMD EPYC, Intel Xeon).", "r²SCAN relaxation in VASP, 128 runs (163 atoms): 764 to 6,133 s each on 16 vCPUs (AMD EPYC, Intel Xeon).", "HSE06 single point in VASP, 4 runs (163 atoms): 1,410 to 1,821 s each on 16 vCPUs (AMD EPYC, Intel Xeon)."]}